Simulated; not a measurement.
{"series": "A free film of anatase (I4₁/amd) TiO2 with (101) faces, 6 layers of cations thick, in a 2×1 cell, at its crystal's own lattice, bare, doped with 1 × (a dopant's neutral group) in the cell", "what_changes": "the dopant", "about": "These values are gathered from the members' own records, and the series may have further members that aren't given here. A pair of members is compared in the methods that have both. The methods disagree on it if two put it in opposite orders, each by more than any stated margin, and it's otherwise too close to tell if one is within that margin. Signs are counted likewise. A percentage is null where the mean size is within the margin. Agreement between methods doesn't show that they're right.", "quantities": [{"quantity": "the segregation energy from the middle to the top layer, in eV for each atom of the first-named dopant", "methods_and_checks": ["Single points, in VASP unless another code is named, on r²SCAN+rVV10 structures that the learned potential PET-MAD searched, at 0 K with static nuclei. One-shot HSE06 is HSE06's energy and levels on r²SCAN+rVV10's orbitals, without self-consistency. Each member is in the lowest form that was found to keep its phase and its dopants' depth, and their sites in those needn't be alike. r²SCAN+rVV10's segregation energies, against 4 estimated from annealed surfaces (Y in ZrO2 and Al2O3, Ca in MgO and Mg in Al2O3): 143% off on average (our mark is 50%), and 3 are too large in size; 4 of 4 have the right sign. This missed our marks. Their trends across dopants, and the solution energies, are unchecked. A search with twice the effort, from another seed, found a lower form, by over 0.05 eV a cell, in 3 of 35 of the dopants' depths that keep their phase. The largest gain was 1.05 eV a cell, or 70% of their mean solution energy."], "members": [{"member": "1 N for O and 1 F for O", "r²SCAN+rVV10": -0.404, "r²SCAN": -0.384, "PBEsol": -0.376, "LDA": -0.363, "one-shot HSE06": -0.381}, {"member": "2 N for O and 1 O vacancy", "r²SCAN+rVV10": -0.139, "r²SCAN": -0.102, "PBEsol": -0.08, "LDA": -0.13, "one-shot HSE06": -0.05}, {"member": "1 Ba for Ti and 1 O vacancy", "note": "Its record lists doubts.", "r²SCAN+rVV10": -1.687, "r²SCAN": -1.64, "PBEsol": -1.361, "LDA": -1.517, "one-shot HSE06": -1.68}, {"member": "1 Be for Ti and 1 O vacancy", "r²SCAN+rVV10": -1.061, "r²SCAN": -0.959, "PBEsol": -0.792, "LDA": -0.96, "one-shot HSE06": -0.851}, {"member": "1 Ca for Ti and 1 O vacancy", "r²SCAN+rVV10": -1.229, "r²SCAN": -1.083, "PBEsol": -0.96, "LDA": -1.14, "one-shot HSE06": -0.959}, {"member": "1 Mg for Ti and 1 O vacancy", "r²SCAN+rVV10": -0.872, "r²SCAN": -0.728, "PBEsol": -0.668, "LDA": -0.889, "one-shot HSE06": -0.595}, {"member": "1 Sr for Ti and 1 O vacancy", "note": "Its record lists doubts.", "r²SCAN+rVV10": -1.449, "r²SCAN": -1.376, "PBEsol": -1.148, "LDA": -1.312, "one-shot HSE06": -1.411}, {"member": "1 Zn for Ti and 1 O vacancy", "r²SCAN+rVV10": -1.152, "r²SCAN": -1.044, "PBEsol": -0.988, "LDA": -1.168, "one-shot HSE06": -1.008}, {"member": "1 Al for Ti and 1 F for O", "r²SCAN+rVV10": -0.23, "r²SCAN": -0.195, "PBEsol": -0.184, "LDA": -0.236, "one-shot HSE06": -0.235}, {"member": "1 Al for Ti and 1 interstitial H", "r²SCAN+rVV10": -0.415, "r²SCAN": -0.409, "PBEsol": -0.32, "LDA": -0.349, "one-shot HSE06": -0.469}, {"member": "1 La for Ti and 1 F for O", "r²SCAN+rVV10": -1.793, "r²SCAN": -1.7, "PBEsol": -1.553, "LDA": -1.797, "one-shot HSE06": -1.673}, {"member": "1 La for Ti and 1 interstitial H", "r²SCAN+rVV10": -1.555, "r²SCAN": -1.426, "PBEsol": -1.231, "LDA": -1.525, "one-shot HSE06": -1.422}, {"member": "1 Y for Ti and 1 interstitial H", "r²SCAN+rVV10": -0.759, "r²SCAN": -0.712, "PBEsol": -0.61, "LDA": -0.708, "one-shot HSE06": -0.712}, {"member": "2 Al for Ti and 1 O vacancy", "r²SCAN+rVV10": -0.149, "r²SCAN": -0.088, "PBEsol": -0.083, "LDA": -0.153, "one-shot HSE06": -0.046}, {"member": "2 Dy for Ti and 1 O vacancy", "r²SCAN+rVV10": -0.37, "r²SCAN": -0.327, "PBEsol": -0.257, "LDA": -0.375, "one-shot HSE06": -0.347}, {"member": "2 Ga for Ti and 1 O vacancy", "r²SCAN+rVV10": -0.358, "r²SCAN": -0.304, "PBEsol": -0.28, "LDA": -0.347, "one-shot HSE06": -0.238}, {"member": "2 Gd for Ti and 1 O vacancy", "r²SCAN+rVV10": -0.37, "r²SCAN": -0.326, "PBEsol": -0.261, "LDA": -0.387, "one-shot HSE06": -0.353}, {"member": "2 In for Ti and 1 O vacancy", "r²SCAN+rVV10": -0.276, "r²SCAN": -0.219, "PBEsol": -0.218, "LDA": -0.289, "one-shot HSE06": -0.168}, {"member": "2 La for Ti and 1 O vacancy", "note": "Its record lists doubts.", "r²SCAN+rVV10": -0.262, "r²SCAN": -0.121, "PBEsol": -0.125, "LDA": -0.395, "one-shot HSE06": 0.013}, {"member": "2 Lu for Ti and 1 O vacancy", "r²SCAN+rVV10": -0.23, "r²SCAN": -0.124, "PBEsol": -0.038, "LDA": -0.177, "one-shot HSE06": -0.056}, {"member": "2 Nd for Ti and 1 O vacancy", "note": "Its record lists doubts. With the dopants in the second layer, the O vacancy has ended at or partly at the top face, so the values there include its own segregation.", "r²SCAN+rVV10": -0.263, "r²SCAN": -0.175, "PBEsol": -0.194, "LDA": -0.418, "one-shot HSE06": -0.219}, {"member": "2 Sc for Ti and 1 O vacancy", "r²SCAN+rVV10": -0.116, "r²SCAN": 0.008, "PBEsol": 0.018, "LDA": -0.2, "one-shot HSE06": 0.106}, {"member": "2 Sm for Ti and 1 O vacancy", "r²SCAN+rVV10": -0.372, "r²SCAN": -0.317, "PBEsol": -0.262, "LDA": -0.401, "one-shot HSE06": -0.313}, {"member": "2 Y for Ti and 1 O vacancy", "r²SCAN+rVV10": -0.401, "r²SCAN": -0.35, "PBEsol": -0.282, "LDA": -0.405, "one-shot HSE06": -0.362}, {"member": "1 Ce for Ti", "r²SCAN+rVV10": -1.026, "r²SCAN": -1.001, "PBEsol": -0.855, "LDA": -0.921, "one-shot HSE06": -0.918}, {"member": "1 Ge for Ti", "r²SCAN+rVV10": 0.096, "r²SCAN": 0.089, "PBEsol": 0.084, "LDA": 0.079, "one-shot HSE06": 0.054}, {"member": "1 Hf for Ti", "r²SCAN+rVV10": -0.052, "r²SCAN": -0.056, "PBEsol": -0.06, "LDA": -0.082, "one-shot HSE06": -0.082}, {"member": "1 Si for Ti", "r²SCAN+rVV10": 0.047, "r²SCAN": 0.034, "PBEsol": 0.137, "LDA": 0.156, "one-shot HSE06": 0.032}, {"member": "1 Zr for Ti", "r²SCAN+rVV10": -0.109, "r²SCAN": -0.107, "PBEsol": -0.105, "LDA": -0.133, "one-shot HSE06": -0.124}, {"member": "1 Ta for Ti and 1 N for O", "r²SCAN+rVV10": -0.286, "r²SCAN": -0.289, "PBEsol": -0.276, "LDA": -0.325, "one-shot HSE06": -0.322}], "agreement": {"margin": 0.03, "all methods": {"on_each_member's_sign": {"agree": 28, "disagree": 1, "too_close_to_tell": 1}, "on_each_pair's_order": {"agree": 354, "disagree": 42, "too_close_to_tell": 39}}, "r²SCAN against r²SCAN+rVV10": {"on_each_member's_sign": {"agree": 29, "disagree": 0, "too_close_to_tell": 1}, "on_each_pair's_order": {"agree": 397, "disagree": 3, "too_close_to_tell": 35}, "mean_difference": 0.0604, "mean_absolute_difference_as_percent_of_the_mean_size": 10.6, "mean_absolute_difference_in_changes_between_members_as_percent_of_their_mean_size": 9.4}, "PBEsol against r²SCAN+rVV10": {"on_each_member's_sign": {"agree": 29, "disagree": 0, "too_close_to_tell": 1}, "on_each_pair's_order": {"agree": 392, "disagree": 7, "too_close_to_tell": 36}, "mean_difference": 0.13, "mean_absolute_difference_as_percent_of_the_mean_size": 22.6, "mean_absolute_difference_in_changes_between_members_as_percent_of_their_mean_size": 19.1}, "LDA against r²SCAN+rVV10": {"on_each_member's_sign": {"agree": 30, "disagree": 0}, "on_each_pair's_order": {"agree": 381, "disagree": 13, "too_close_to_tell": 41}, "mean_difference": 0.0125, "mean_absolute_difference_as_percent_of_the_mean_size": 9.0, "mean_absolute_difference_in_changes_between_members_as_percent_of_their_mean_size": 13.5}, "one-shot HSE06 against r²SCAN+rVV10": {"on_each_member's_sign": {"agree": 28, "disagree": 1, "too_close_to_tell": 1}, "on_each_pair's_order": {"agree": 381, "disagree": 18, "too_close_to_tell": 36}, "mean_difference": 0.0818, "mean_absolute_difference_as_percent_of_the_mean_size": 16.2, "mean_absolute_difference_in_changes_between_members_as_percent_of_their_mean_size": 18.9}}}, {"quantity": "the segregation energy from the middle to the second layer, in eV for each atom of the first-named dopant", "methods_and_checks": ["Single points, in VASP unless another code is named, on r²SCAN+rVV10 structures that the learned potential PET-MAD searched, at 0 K with static nuclei. One-shot HSE06 is HSE06's energy and levels on r²SCAN+rVV10's orbitals, without self-consistency. Each member is in the lowest form that was found to keep its phase and its dopants' depth, and their sites in those needn't be alike. r²SCAN+rVV10's segregation energies, against 4 estimated from annealed surfaces (Y in ZrO2 and Al2O3, Ca in MgO and Mg in Al2O3): 143% off on average (our mark is 50%), and 3 are too large in size; 4 of 4 have the right sign. This missed our marks. Their trends across dopants, and the solution energies, are unchecked. A search with twice the effort, from another seed, found a lower form, by over 0.05 eV a cell, in 3 of 35 of the dopants' depths that keep their phase. The largest gain was 1.05 eV a cell, or 70% of their mean solution energy."], "members": [{"member": "1 N for O and 1 F for O", "r²SCAN+rVV10": -0.018, "r²SCAN": -0.029, "PBEsol": -0.022, "LDA": 0.031, "one-shot HSE06": -0.026}, {"member": "2 N for O and 1 O vacancy", "r²SCAN+rVV10": 0.004, "r²SCAN": 0.006, "PBEsol": 0.004, "LDA": -0.002, "one-shot HSE06": 0.004}, {"member": "1 Ba for Ti and 1 O vacancy", "note": "Its record lists doubts.", "r²SCAN+rVV10": -0.474, "r²SCAN": -0.584, "PBEsol": -0.559, "LDA": -0.519, "one-shot HSE06": -0.803}, {"member": "1 Be for Ti and 1 O vacancy", "r²SCAN+rVV10": -0.196, "r²SCAN": -0.173, "PBEsol": -0.17, "LDA": -0.204, "one-shot HSE06": -0.122}, {"member": "1 Ca for Ti and 1 O vacancy", "r²SCAN+rVV10": -0.062, "r²SCAN": -0.052, "PBEsol": -0.054, "LDA": -0.084, "one-shot HSE06": -0.07}, {"member": "1 Mg for Ti and 1 O vacancy", "r²SCAN+rVV10": -0.102, "r²SCAN": -0.091, "PBEsol": -0.089, "LDA": -0.064, "one-shot HSE06": -0.03}, {"member": "1 Sr for Ti and 1 O vacancy", "note": "Its record lists doubts.", "r²SCAN+rVV10": -0.47, "r²SCAN": -0.587, "PBEsol": -0.556, "LDA": -0.471, "one-shot HSE06": -0.835}, {"member": "1 Zn for Ti and 1 O vacancy", "r²SCAN+rVV10": -0.18, "r²SCAN": -0.182, "PBEsol": -0.182, "LDA": -0.148, "one-shot HSE06": -0.184}, {"member": "1 Al for Ti and 1 F for O", "r²SCAN+rVV10": -0.05, "r²SCAN": -0.047, "PBEsol": -0.044, "LDA": -0.062, "one-shot HSE06": -0.047}, {"member": "1 Al for Ti and 1 interstitial H", "r²SCAN+rVV10": -0.09, "r²SCAN": -0.096, "PBEsol": -0.1, "LDA": -0.085, "one-shot HSE06": -0.102}, {"member": "1 La for Ti and 1 F for O", "r²SCAN+rVV10": -0.239, "r²SCAN": -0.224, "PBEsol": -0.186, "LDA": -0.16, "one-shot HSE06": -0.208}, {"member": "1 La for Ti and 1 interstitial H", "r²SCAN+rVV10": -0.183, "r²SCAN": -0.082, "PBEsol": -0.02, "LDA": -0.123, "one-shot HSE06": 0.028}, {"member": "1 Y for Ti and 1 interstitial H", "r²SCAN+rVV10": -0.101, "r²SCAN": -0.094, "PBEsol": -0.08, "LDA": -0.082, "one-shot HSE06": -0.094}, {"member": "2 Al for Ti and 1 O vacancy", "r²SCAN+rVV10": -0.064, "r²SCAN": -0.06, "PBEsol": -0.058, "LDA": -0.069, "one-shot HSE06": -0.059}, {"member": "2 Dy for Ti and 1 O vacancy", "r²SCAN+rVV10": -0.207, "r²SCAN": -0.198, "PBEsol": -0.172, "LDA": -0.177, "one-shot HSE06": -0.201}, {"member": "2 Ga for Ti and 1 O vacancy", "r²SCAN+rVV10": -0.006, "r²SCAN": -0.003, "PBEsol": -0.002, "LDA": -0.005, "one-shot HSE06": -0.002}, {"member": "2 Gd for Ti and 1 O vacancy", "r²SCAN+rVV10": -0.218, "r²SCAN": -0.207, "PBEsol": -0.181, "LDA": -0.193, "one-shot HSE06": -0.21}, {"member": "2 In for Ti and 1 O vacancy", "r²SCAN+rVV10": -0.02, "r²SCAN": -0.03, "PBEsol": -0.018, "LDA": 0.007, "one-shot HSE06": -0.044}, {"member": "2 La for Ti and 1 O vacancy", "note": "Its record lists doubts.", "r²SCAN+rVV10": -0.075, "r²SCAN": -0.011, "PBEsol": -0.048, "LDA": -0.151, "one-shot HSE06": 0.045}, {"member": "2 Lu for Ti and 1 O vacancy", "r²SCAN+rVV10": -0.058, "r²SCAN": 0.012, "PBEsol": 0.05, "LDA": 0.023, "one-shot HSE06": 0.092}, {"member": "2 Nd for Ti and 1 O vacancy", "note": "Its record lists doubts. With the dopants in the second layer, the O vacancy has ended at or partly at the top face, so the values there include its own segregation.", "r²SCAN+rVV10": -0.162, "r²SCAN": -0.096, "PBEsol": -0.124, "LDA": -0.229, "one-shot HSE06": -0.099}, {"member": "2 Sc for Ti and 1 O vacancy", "r²SCAN+rVV10": 0.031, "r²SCAN": 0.091, "PBEsol": 0.087, "LDA": -0.007, "one-shot HSE06": 0.148}, {"member": "2 Sm for Ti and 1 O vacancy", "r²SCAN+rVV10": -0.226, "r²SCAN": -0.216, "PBEsol": -0.188, "LDA": -0.194, "one-shot HSE06": -0.218}, {"member": "2 Y for Ti and 1 O vacancy", "r²SCAN+rVV10": -0.21, "r²SCAN": -0.201, "PBEsol": -0.172, "LDA": -0.175, "one-shot HSE06": -0.204}, {"member": "1 Ce for Ti", "r²SCAN+rVV10": -0.083, "r²SCAN": -0.079, "PBEsol": -0.08, "LDA": -0.09, "one-shot HSE06": -0.083}, {"member": "1 Ge for Ti", "r²SCAN+rVV10": -0.028, "r²SCAN": -0.031, "PBEsol": -0.025, "LDA": -0.029, "one-shot HSE06": -0.032}, {"member": "1 Hf for Ti", "r²SCAN+rVV10": -0.043, "r²SCAN": -0.043, "PBEsol": -0.042, "LDA": -0.046, "one-shot HSE06": -0.048}, {"member": "1 Si for Ti", "r²SCAN+rVV10": -0.071, "r²SCAN": -0.077, "PBEsol": -0.07, "LDA": -0.069, "one-shot HSE06": -0.081}, {"member": "1 Zr for Ti", "r²SCAN+rVV10": -0.052, "r²SCAN": -0.05, "PBEsol": -0.048, "LDA": -0.058, "one-shot HSE06": -0.054}, {"member": "1 Ta for Ti and 1 N for O", "r²SCAN+rVV10": -0.143, "r²SCAN": -0.153, "PBEsol": -0.122, "LDA": -0.107, "one-shot HSE06": -0.155}], "agreement": {"margin": 0.03, "all methods": {"on_each_member's_sign": {"agree": 20, "disagree": 2, "too_close_to_tell": 8}, "on_each_pair's_order": {"agree": 260, "disagree": 49, "too_close_to_tell": 126}}, "r²SCAN against r²SCAN+rVV10": {"on_each_member's_sign": {"agree": 23, "disagree": 0, "too_close_to_tell": 7}, "on_each_pair's_order": {"agree": 312, "disagree": 4, "too_close_to_tell": 119}, "mean_difference": 0.00697, "mean_absolute_difference_as_percent_of_the_mean_size": 19.6, "mean_absolute_difference_in_changes_between_members_as_percent_of_their_mean_size": 32.2}, "PBEsol against r²SCAN+rVV10": {"on_each_member's_sign": {"agree": 23, "disagree": 1, "too_close_to_tell": 6}, "on_each_pair's_order": {"agree": 309, "disagree": 12, "too_close_to_tell": 114}, "mean_difference": 0.0175, "mean_absolute_difference_as_percent_of_the_mean_size": 23.3, "mean_absolute_difference_in_changes_between_members_as_percent_of_their_mean_size": 34.8}, "LDA against r²SCAN+rVV10": {"on_each_member's_sign": {"agree": 23, "disagree": 0, "too_close_to_tell": 7}, "on_each_pair's_order": {"agree": 306, "disagree": 8, "too_close_to_tell": 121}, "mean_difference": 0.00847, "mean_absolute_difference_as_percent_of_the_mean_size": 21.9, "mean_absolute_difference_in_changes_between_members_as_percent_of_their_mean_size": 32.7}, "one-shot HSE06 against r²SCAN+rVV10": {"on_each_member's_sign": {"agree": 21, "disagree": 2, "too_close_to_tell": 7}, "on_each_pair's_order": {"agree": 291, "disagree": 27, "too_close_to_tell": 117}, "mean_difference": 0.0034, "mean_absolute_difference_as_percent_of_the_mean_size": 43.1, "mean_absolute_difference_in_changes_between_members_as_percent_of_their_mean_size": 75.6}}}, {"quantity": "the segregation energy from the second to the top layer, in eV for each atom of the first-named dopant", "methods_and_checks": ["Single points, in VASP unless another code is named, on r²SCAN+rVV10 structures that the learned potential PET-MAD searched, at 0 K with static nuclei. One-shot HSE06 is HSE06's energy and levels on r²SCAN+rVV10's orbitals, without self-consistency. Each member is in the lowest form that was found to keep its phase and its dopants' depth, and their sites in those needn't be alike. r²SCAN+rVV10's segregation energies, against 4 estimated from annealed surfaces (Y in ZrO2 and Al2O3, Ca in MgO and Mg in Al2O3): 143% off on average (our mark is 50%), and 3 are too large in size; 4 of 4 have the right sign. This missed our marks. Their trends across dopants, and the solution energies, are unchecked. A search with twice the effort, from another seed, found a lower form, by over 0.05 eV a cell, in 3 of 35 of the dopants' depths that keep their phase. The largest gain was 1.05 eV a cell, or 70% of their mean solution energy."], "members": [{"member": "1 N for O and 1 F for O", "r²SCAN+rVV10": -0.386, "r²SCAN": -0.355, "PBEsol": -0.354, "LDA": -0.394, "one-shot HSE06": -0.355}, {"member": "2 N for O and 1 O vacancy", "r²SCAN+rVV10": -0.143, "r²SCAN": -0.108, "PBEsol": -0.084, "LDA": -0.128, "one-shot HSE06": -0.054}, {"member": "1 Ba for Ti and 1 O vacancy", "note": "Its record lists doubts.", "r²SCAN+rVV10": -1.213, "r²SCAN": -1.056, "PBEsol": -0.801, "LDA": -0.998, "one-shot HSE06": -0.877}, {"member": "1 Be for Ti and 1 O vacancy", "r²SCAN+rVV10": -0.865, "r²SCAN": -0.786, "PBEsol": -0.623, "LDA": -0.756, "one-shot HSE06": -0.729}, {"member": "1 Ca for Ti and 1 O vacancy", "r²SCAN+rVV10": -1.167, "r²SCAN": -1.031, "PBEsol": -0.906, "LDA": -1.057, "one-shot HSE06": -0.889}, {"member": "1 Mg for Ti and 1 O vacancy", "r²SCAN+rVV10": -0.77, "r²SCAN": -0.637, "PBEsol": -0.579, "LDA": -0.826, "one-shot HSE06": -0.565}, {"member": "1 Sr for Ti and 1 O vacancy", "note": "Its record lists doubts.", "r²SCAN+rVV10": -0.979, "r²SCAN": -0.789, "PBEsol": -0.592, "LDA": -0.841, "one-shot HSE06": -0.576}, {"member": "1 Zn for Ti and 1 O vacancy", "r²SCAN+rVV10": -0.972, "r²SCAN": -0.862, "PBEsol": -0.806, "LDA": -1.02, "one-shot HSE06": -0.824}, {"member": "1 Al for Ti and 1 F for O", "r²SCAN+rVV10": -0.179, "r²SCAN": -0.148, "PBEsol": -0.14, "LDA": -0.174, "one-shot HSE06": -0.188}, {"member": "1 Al for Ti and 1 interstitial H", "r²SCAN+rVV10": -0.325, "r²SCAN": -0.312, "PBEsol": -0.221, "LDA": -0.264, "one-shot HSE06": -0.367}, {"member": "1 La for Ti and 1 F for O", "r²SCAN+rVV10": -1.555, "r²SCAN": -1.476, "PBEsol": -1.367, "LDA": -1.636, "one-shot HSE06": -1.465}, {"member": "1 La for Ti and 1 interstitial H", "r²SCAN+rVV10": -1.372, "r²SCAN": -1.343, "PBEsol": -1.21, "LDA": -1.402, "one-shot HSE06": -1.45}, {"member": "1 Y for Ti and 1 interstitial H", "r²SCAN+rVV10": -0.657, "r²SCAN": -0.617, "PBEsol": -0.53, "LDA": -0.625, "one-shot HSE06": -0.618}, {"member": "2 Al for Ti and 1 O vacancy", "r²SCAN+rVV10": -0.084, "r²SCAN": -0.027, "PBEsol": -0.025, "LDA": -0.083, "one-shot HSE06": 0.014}, {"member": "2 Dy for Ti and 1 O vacancy", "r²SCAN+rVV10": -0.163, "r²SCAN": -0.129, "PBEsol": -0.085, "LDA": -0.198, "one-shot HSE06": -0.146}, {"member": "2 Ga for Ti and 1 O vacancy", "r²SCAN+rVV10": -0.353, "r²SCAN": -0.3, "PBEsol": -0.279, "LDA": -0.342, "one-shot HSE06": -0.236}, {"member": "2 Gd for Ti and 1 O vacancy", "r²SCAN+rVV10": -0.152, "r²SCAN": -0.119, "PBEsol": -0.08, "LDA": -0.194, "one-shot HSE06": -0.144}, {"member": "2 In for Ti and 1 O vacancy", "r²SCAN+rVV10": -0.256, "r²SCAN": -0.189, "PBEsol": -0.2, "LDA": -0.296, "one-shot HSE06": -0.125}, {"member": "2 La for Ti and 1 O vacancy", "note": "Its record lists doubts.", "r²SCAN+rVV10": -0.187, "r²SCAN": -0.11, "PBEsol": -0.077, "LDA": -0.243, "one-shot HSE06": -0.032}, {"member": "2 Lu for Ti and 1 O vacancy", "r²SCAN+rVV10": -0.172, "r²SCAN": -0.136, "PBEsol": -0.088, "LDA": -0.199, "one-shot HSE06": -0.149}, {"member": "2 Nd for Ti and 1 O vacancy", "note": "Its record lists doubts. With the dopants in the second layer, the O vacancy has ended at or partly at the top face, so the values there include its own segregation.", "r²SCAN+rVV10": -0.101, "r²SCAN": -0.079, "PBEsol": -0.07, "LDA": -0.189, "one-shot HSE06": -0.121}, {"member": "2 Sc for Ti and 1 O vacancy", "r²SCAN+rVV10": -0.147, "r²SCAN": -0.083, "PBEsol": -0.069, "LDA": -0.193, "one-shot HSE06": -0.043}, {"member": "2 Sm for Ti and 1 O vacancy", "r²SCAN+rVV10": -0.146, "r²SCAN": -0.1, "PBEsol": -0.074, "LDA": -0.208, "one-shot HSE06": -0.095}, {"member": "2 Y for Ti and 1 O vacancy", "r²SCAN+rVV10": -0.191, "r²SCAN": -0.149, "PBEsol": -0.11, "LDA": -0.231, "one-shot HSE06": -0.158}, {"member": "1 Ce for Ti", "r²SCAN+rVV10": -0.943, "r²SCAN": -0.923, "PBEsol": -0.776, "LDA": -0.83, "one-shot HSE06": -0.834}, {"member": "1 Ge for Ti", "r²SCAN+rVV10": 0.124, "r²SCAN": 0.12, "PBEsol": 0.11, "LDA": 0.108, "one-shot HSE06": 0.086}, {"member": "1 Hf for Ti", "r²SCAN+rVV10": -0.009, "r²SCAN": -0.013, "PBEsol": -0.018, "LDA": -0.036, "one-shot HSE06": -0.033}, {"member": "1 Si for Ti", "r²SCAN+rVV10": 0.119, "r²SCAN": 0.111, "PBEsol": 0.207, "LDA": 0.224, "one-shot HSE06": 0.113}, {"member": "1 Zr for Ti", "r²SCAN+rVV10": -0.057, "r²SCAN": -0.057, "PBEsol": -0.057, "LDA": -0.074, "one-shot HSE06": -0.07}, {"member": "1 Ta for Ti and 1 N for O", "r²SCAN+rVV10": -0.144, "r²SCAN": -0.137, "PBEsol": -0.155, "LDA": -0.217, "one-shot HSE06": -0.167}], "agreement": {"margin": 0.03, "all methods": {"on_each_member's_sign": {"agree": 28, "disagree": 0, "too_close_to_tell": 2}, "on_each_pair's_order": {"agree": 344, "disagree": 26, "too_close_to_tell": 65}}, "r²SCAN against r²SCAN+rVV10": {"on_each_member's_sign": {"agree": 28, "disagree": 0, "too_close_to_tell": 2}, "on_each_pair's_order": {"agree": 380, "disagree": 1, "too_close_to_tell": 54}, "mean_difference": 0.0535, "mean_absolute_difference_as_percent_of_the_mean_size": 11.8, "mean_absolute_difference_in_changes_between_members_as_percent_of_their_mean_size": 10.4}, "PBEsol against r²SCAN+rVV10": {"on_each_member's_sign": {"agree": 28, "disagree": 0, "too_close_to_tell": 2}, "on_each_pair's_order": {"agree": 367, "disagree": 5, "too_close_to_tell": 63}, "mean_difference": 0.113, "mean_absolute_difference_as_percent_of_the_mean_size": 24.8, "mean_absolute_difference_in_changes_between_members_as_percent_of_their_mean_size": 21.7}, "LDA against r²SCAN+rVV10": {"on_each_member's_sign": {"agree": 29, "disagree": 0, "too_close_to_tell": 1}, "on_each_pair's_order": {"agree": 376, "disagree": 6, "too_close_to_tell": 53}, "mean_difference": 0.0041, "mean_absolute_difference_as_percent_of_the_mean_size": 12.3, "mean_absolute_difference_in_changes_between_members_as_percent_of_their_mean_size": 15.7}, "one-shot HSE06 against r²SCAN+rVV10": {"on_each_member's_sign": {"agree": 28, "disagree": 0, "too_close_to_tell": 2}, "on_each_pair's_order": {"agree": 359, "disagree": 15, "too_close_to_tell": 61}, "mean_difference": 0.0783, "mean_absolute_difference_as_percent_of_the_mean_size": 20.5, "mean_absolute_difference_in_changes_between_members_as_percent_of_their_mean_size": 24.0}}}, {"quantity": "the change in the top's vacuum level over the bottom's, with the dopants in the top layer, in eV", "methods_and_checks": ["Single points, in VASP unless another code is named, on r²SCAN+rVV10 structures that the learned potential PET-MAD searched, at 0 K with static nuclei. One-shot HSE06 is HSE06's energy and levels on r²SCAN+rVV10's orbitals, without self-consistency. Each member is in the lowest form that was found to keep its phase and its dopants' depth, and their sites in those needn't be alike. It hasn't been checked against measurements. A search with twice the effort, from another seed, found a lower form, by over 0.05 eV a cell, in 3 of 35 of the dopants' depths that keep their phase. The largest gain was 1.05 eV a cell, or 70% of their mean solution energy. A doped film often has several nearly tied forms, and which is lowest can change the vacuum's step by 1 eV, or as much as its whole size."], "members": [{"member": "1 N for O and 1 F for O", "r²SCAN+rVV10": -0.08, "r²SCAN": -0.07, "PBEsol": -0.06, "LDA": -0.05}, {"member": "2 N for O and 1 O vacancy", "r²SCAN+rVV10": -0.82, "r²SCAN": -0.82, "PBEsol": -0.76, "LDA": -0.75}, {"member": "1 Ba for Ti and 1 O vacancy", "note": "Its record lists doubts.", "r²SCAN+rVV10": -2.5, "r²SCAN": -2.51, "PBEsol": -2.42, "LDA": -2.43}, {"member": "1 Be for Ti and 1 O vacancy", "r²SCAN+rVV10": 0.14, "r²SCAN": 0.14, "PBEsol": 0.12, "LDA": 0.12}, {"member": "1 Ca for Ti and 1 O vacancy", "r²SCAN+rVV10": -1.49, "r²SCAN": -1.5, "PBEsol": -1.44, "LDA": -1.44}, {"member": "1 Mg for Ti and 1 O vacancy", "r²SCAN+rVV10": -0.51, "r²SCAN": -0.52, "PBEsol": -0.51, "LDA": -0.51}, {"member": "1 Sr for Ti and 1 O vacancy", "note": "Its record lists doubts.", "r²SCAN+rVV10": -2.02, "r²SCAN": -2.03, "PBEsol": -1.97, "LDA": -1.97}, {"member": "1 Zn for Ti and 1 O vacancy", "r²SCAN+rVV10": -0.16, "r²SCAN": -0.16, "PBEsol": -0.15, "LDA": -0.15}, {"member": "1 Al for Ti and 1 F for O", "r²SCAN+rVV10": 0.09, "r²SCAN": 0.09, "PBEsol": 0.08, "LDA": 0.07}, {"member": "1 Al for Ti and 1 interstitial H", "r²SCAN+rVV10": -0.56, "r²SCAN": -0.56, "PBEsol": -0.56, "LDA": -0.58}, {"member": "1 La for Ti and 1 F for O", "r²SCAN+rVV10": -2.03, "r²SCAN": -2.03, "PBEsol": -1.93, "LDA": -1.93}, {"member": "1 La for Ti and 1 interstitial H", "r²SCAN+rVV10": -2.28, "r²SCAN": -2.29, "PBEsol": -2.18, "LDA": -2.19}, {"member": "1 Y for Ti and 1 interstitial H", "r²SCAN+rVV10": -1.49, "r²SCAN": -1.49, "PBEsol": -1.45, "LDA": -1.46}, {"member": "2 Al for Ti and 1 O vacancy", "r²SCAN+rVV10": -0.5, "r²SCAN": -0.51, "PBEsol": -0.48, "LDA": -0.49}, {"member": "2 Dy for Ti and 1 O vacancy", "r²SCAN+rVV10": -1.22, "r²SCAN": -1.23, "PBEsol": -1.19, "LDA": -1.18}, {"member": "2 Ga for Ti and 1 O vacancy", "r²SCAN+rVV10": -0.45, "r²SCAN": -0.46, "PBEsol": -0.43, "LDA": -0.43}, {"member": "2 Gd for Ti and 1 O vacancy", "r²SCAN+rVV10": -1.33, "r²SCAN": -1.34, "PBEsol": -1.3, "LDA": -1.29}, {"member": "2 In for Ti and 1 O vacancy", "r²SCAN+rVV10": -0.59, "r²SCAN": -0.59, "PBEsol": -0.56, "LDA": -0.56}, {"member": "2 La for Ti and 1 O vacancy", "note": "Its record lists doubts.", "r²SCAN+rVV10": -1.04, "r²SCAN": -1.05, "PBEsol": -1.03, "LDA": -1.05}, {"member": "2 Lu for Ti and 1 O vacancy", "r²SCAN+rVV10": -1.04, "r²SCAN": -1.05, "PBEsol": -1.01, "LDA": -1.01}, {"member": "2 Nd for Ti and 1 O vacancy", "note": "Its record lists doubts. With the dopants in the second layer, the O vacancy has ended at or partly at the top face, so the values there include its own segregation.", "r²SCAN+rVV10": -1.75, "r²SCAN": -1.76, "PBEsol": -1.72, "LDA": -1.72}, {"member": "2 Sc for Ti and 1 O vacancy", "r²SCAN+rVV10": -0.65, "r²SCAN": -0.65, "PBEsol": -0.63, "LDA": -0.63}, {"member": "2 Sm for Ti and 1 O vacancy", "r²SCAN+rVV10": -1.53, "r²SCAN": -1.55, "PBEsol": -1.51, "LDA": -1.51}, {"member": "2 Y for Ti and 1 O vacancy", "r²SCAN+rVV10": -1.25, "r²SCAN": -1.26, "PBEsol": -1.22, "LDA": -1.21}, {"member": "1 Ce for Ti", "r²SCAN+rVV10": -1.47, "r²SCAN": -1.47, "PBEsol": -1.39, "LDA": -1.4}, {"member": "1 Ge for Ti", "r²SCAN+rVV10": 0.11, "r²SCAN": 0.11, "PBEsol": 0.1, "LDA": 0.1}, {"member": "1 Hf for Ti", "r²SCAN+rVV10": 0.16, "r²SCAN": 0.16, "PBEsol": 0.15, "LDA": 0.14}, {"member": "1 Si for Ti", "r²SCAN+rVV10": 0.19, "r²SCAN": 0.19, "PBEsol": 0.18, "LDA": 0.17}, {"member": "1 Zr for Ti", "r²SCAN+rVV10": 0.15, "r²SCAN": 0.15, "PBEsol": 0.14, "LDA": 0.14}, {"member": "1 Ta for Ti and 1 N for O", "r²SCAN+rVV10": -0.08, "r²SCAN": -0.08, "PBEsol": -0.08, "LDA": -0.07}], "agreement": {"margin": 0.05, "all methods": {"on_each_member's_sign": {"agree": 29, "disagree": 0, "too_close_to_tell": 1}, "on_each_pair's_order": {"agree": 408, "disagree": 0, "too_close_to_tell": 27}}, "r²SCAN against r²SCAN+rVV10": {"on_each_member's_sign": {"agree": 30, "disagree": 0}, "on_each_pair's_order": {"agree": 410, "disagree": 0, "too_close_to_tell": 25}, "mean_difference": -0.00467, "mean_absolute_difference_as_percent_of_the_mean_size": 0.6, "mean_absolute_difference_in_changes_between_members_as_percent_of_their_mean_size": 0.7}, "PBEsol against r²SCAN+rVV10": {"on_each_member's_sign": {"agree": 30, "disagree": 0}, "on_each_pair's_order": {"agree": 410, "disagree": 0, "too_close_to_tell": 25}, "mean_difference": 0.0263, "mean_absolute_difference_as_percent_of_the_mean_size": 3.4, "mean_absolute_difference_in_changes_between_members_as_percent_of_their_mean_size": 3.9}, "LDA against r²SCAN+rVV10": {"on_each_member's_sign": {"agree": 29, "disagree": 0, "too_close_to_tell": 1}, "on_each_pair's_order": {"agree": 409, "disagree": 0, "too_close_to_tell": 26}, "mean_difference": 0.0243, "mean_absolute_difference_as_percent_of_the_mean_size": 3.6, "mean_absolute_difference_in_changes_between_members_as_percent_of_their_mean_size": 4.2}}}, {"quantity": "the solution energy in the middle, against the dopants' and the host's own compounds, in eV for each atom of the first-named dopant", "methods_and_checks": ["Single points, in VASP unless another code is named, on r²SCAN+rVV10 structures that the learned potential PET-MAD searched, at 0 K with static nuclei. One-shot HSE06 is HSE06's energy and levels on r²SCAN+rVV10's orbitals, without self-consistency. Each member is in the lowest form that was found to keep its phase and its dopants' depth, and their sites in those needn't be alike. r²SCAN+rVV10's segregation energies, against 4 estimated from annealed surfaces (Y in ZrO2 and Al2O3, Ca in MgO and Mg in Al2O3): 143% off on average (our mark is 50%), and 3 are too large in size; 4 of 4 have the right sign. This missed our marks. Their trends across dopants, and the solution energies, are unchecked. A search with twice the effort, from another seed, found a lower form, by over 0.05 eV a cell, in 3 of 35 of the dopants' depths that keep their phase. The largest gain was 1.05 eV a cell, or 70% of their mean solution energy."], "members": [{"member": "1 Ba for Ti and 1 O vacancy", "note": "Its record lists doubts.", "r²SCAN+rVV10": 0.883, "r²SCAN": 0.885, "PBEsol": 0.806, "LDA": 0.961, "one-shot HSE06": 1.041}, {"member": "1 Be for Ti and 1 O vacancy", "r²SCAN+rVV10": 2.397, "r²SCAN": 2.289, "PBEsol": 2.17, "LDA": 2.368, "one-shot HSE06": 2.233}, {"member": "1 Ca for Ti and 1 O vacancy", "r²SCAN+rVV10": 1.554, "r²SCAN": 1.402, "PBEsol": 1.273, "LDA": 1.446, "one-shot HSE06": 1.259}, {"member": "1 Mg for Ti and 1 O vacancy", "r²SCAN+rVV10": 1.607, "r²SCAN": 1.457, "PBEsol": 1.413, "LDA": 1.626, "one-shot HSE06": 1.316}, {"member": "1 Sr for Ti and 1 O vacancy", "note": "Its record lists doubts.", "r²SCAN+rVV10": 1.372, "r²SCAN": 1.338, "PBEsol": 1.276, "LDA": 1.518, "one-shot HSE06": 1.474}, {"member": "1 Zn for Ti and 1 O vacancy", "r²SCAN+rVV10": 1.883, "r²SCAN": 1.787, "PBEsol": 1.747, "LDA": 1.896, "one-shot HSE06": 1.763}, {"member": "2 Al for Ti and 1 O vacancy", "r²SCAN+rVV10": 0.912, "r²SCAN": 0.844, "PBEsol": 0.884, "LDA": 0.991, "one-shot HSE06": 0.824}, {"member": "2 Dy for Ti and 1 O vacancy", "r²SCAN+rVV10": 1.023, "r²SCAN": 1.01, "PBEsol": 1.001, "LDA": 1.135, "one-shot HSE06": 1.102}, {"member": "2 Ga for Ti and 1 O vacancy", "r²SCAN+rVV10": 0.977, "r²SCAN": 0.923, "PBEsol": 0.89, "LDA": 0.931, "one-shot HSE06": 0.867}, {"member": "2 Gd for Ti and 1 O vacancy", "r²SCAN+rVV10": 0.952, "r²SCAN": 0.943, "PBEsol": 0.939, "LDA": 1.067, "one-shot HSE06": 1.044}, {"member": "2 In for Ti and 1 O vacancy", "r²SCAN+rVV10": 1.449, "r²SCAN": 1.402, "PBEsol": 1.38, "LDA": 1.429, "one-shot HSE06": 1.356}, {"member": "2 La for Ti and 1 O vacancy", "note": "Its record lists doubts.", "r²SCAN+rVV10": 0.514, "r²SCAN": 0.443, "PBEsol": 0.538, "LDA": 0.762, "one-shot HSE06": 0.443}, {"member": "2 Lu for Ti and 1 O vacancy", "r²SCAN+rVV10": 1.093, "r²SCAN": 1.005, "PBEsol": 0.971, "LDA": 1.155, "one-shot HSE06": 0.99}, {"member": "2 Nd for Ti and 1 O vacancy", "note": "Its record lists doubts. With the dopants in the second layer, the O vacancy has ended at or partly at the top face, so the values there include its own segregation.", "r²SCAN+rVV10": 0.726, "r²SCAN": 0.657, "PBEsol": 0.735, "LDA": 0.962, "one-shot HSE06": 0.768}, {"member": "2 Sc for Ti and 1 O vacancy", "r²SCAN+rVV10": 0.995, "r²SCAN": 0.875, "PBEsol": 0.834, "LDA": 1.023, "one-shot HSE06": 0.773}, {"member": "2 Sm for Ti and 1 O vacancy", "r²SCAN+rVV10": 0.88, "r²SCAN": 0.88, "PBEsol": 0.875, "LDA": 0.989, "one-shot HSE06": 0.986}, {"member": "2 Y for Ti and 1 O vacancy", "r²SCAN+rVV10": 1.042, "r²SCAN": 1.028, "PBEsol": 1.015, "LDA": 1.152, "one-shot HSE06": 1.113}, {"member": "1 Ce for Ti", "r²SCAN+rVV10": 2.111, "r²SCAN": 2.063, "PBEsol": 1.903, "LDA": 1.937, "one-shot HSE06": 1.87}, {"member": "1 Ge for Ti", "r²SCAN+rVV10": 0.375, "r²SCAN": 0.353, "PBEsol": 0.327, "LDA": 0.372, "one-shot HSE06": 0.394}, {"member": "1 Hf for Ti", "r²SCAN+rVV10": 0.538, "r²SCAN": 0.51, "PBEsol": 0.522, "LDA": 0.519, "one-shot HSE06": 0.462}, {"member": "1 Si for Ti", "r²SCAN+rVV10": 0.893, "r²SCAN": 1.042, "PBEsol": 0.738, "LDA": 0.596, "one-shot HSE06": 1.217}, {"member": "1 Zr for Ti", "r²SCAN+rVV10": 0.634, "r²SCAN": 0.612, "PBEsol": 0.586, "LDA": 0.583, "one-shot HSE06": 0.545}, {"member": "1 Ta for Ti and 1 N for O", "r²SCAN+rVV10": 0.52, "r²SCAN": 0.472, "PBEsol": 0.569, "LDA": 0.605, "one-shot HSE06": 0.495}], "agreement": {"margin": 0.03, "all methods": {"on_each_member's_sign": {"agree": 23, "disagree": 0}, "on_each_pair's_order": {"agree": 205, "disagree": 36, "too_close_to_tell": 12}}, "r²SCAN against r²SCAN+rVV10": {"on_each_member's_sign": {"agree": 23, "disagree": 0}, "on_each_pair's_order": {"agree": 228, "disagree": 7, "too_close_to_tell": 18}, "mean_difference": -0.0483, "mean_absolute_difference_as_percent_of_the_mean_size": 5.6, "mean_absolute_difference_in_changes_between_members_as_percent_of_their_mean_size": 11.3}, "PBEsol against r²SCAN+rVV10": {"on_each_member's_sign": {"agree": 23, "disagree": 0}, "on_each_pair's_order": {"agree": 228, "disagree": 5, "too_close_to_tell": 20}, "mean_difference": -0.0843, "mean_absolute_difference_as_percent_of_the_mean_size": 8.3, "mean_absolute_difference_in_changes_between_members_as_percent_of_their_mean_size": 17.3}, "LDA against r²SCAN+rVV10": {"on_each_member's_sign": {"agree": 23, "disagree": 0}, "on_each_pair's_order": {"agree": 221, "disagree": 9, "too_close_to_tell": 23}, "mean_difference": 0.0301, "mean_absolute_difference_as_percent_of_the_mean_size": 8.6, "mean_absolute_difference_in_changes_between_members_as_percent_of_their_mean_size": 23.2}, "one-shot HSE06 against r²SCAN+rVV10": {"on_each_member's_sign": {"agree": 23, "disagree": 0}, "on_each_pair's_order": {"agree": 216, "disagree": 22, "too_close_to_tell": 15}, "mean_difference": -0.0433, "mean_absolute_difference_as_percent_of_the_mean_size": 11.8, "mean_absolute_difference_in_changes_between_members_as_percent_of_their_mean_size": 29.8}}}, {"quantity": "the solution energy in the top layer, against the dopants' and the host's own compounds, in eV for each atom of the first-named dopant", "methods_and_checks": ["Single points, in VASP unless another code is named, on r²SCAN+rVV10 structures that the learned potential PET-MAD searched, at 0 K with static nuclei. One-shot HSE06 is HSE06's energy and levels on r²SCAN+rVV10's orbitals, without self-consistency. Each member is in the lowest form that was found to keep its phase and its dopants' depth, and their sites in those needn't be alike. r²SCAN+rVV10's segregation energies, against 4 estimated from annealed surfaces (Y in ZrO2 and Al2O3, Ca in MgO and Mg in Al2O3): 143% off on average (our mark is 50%), and 3 are too large in size; 4 of 4 have the right sign. This missed our marks. Their trends across dopants, and the solution energies, are unchecked. A search with twice the effort, from another seed, found a lower form, by over 0.05 eV a cell, in 3 of 35 of the dopants' depths that keep their phase. The largest gain was 1.05 eV a cell, or 70% of their mean solution energy."], "members": [{"member": "1 Ba for Ti and 1 O vacancy", "note": "Its record lists doubts.", "r²SCAN+rVV10": -0.804, "r²SCAN": -0.755, "PBEsol": -0.555, "LDA": -0.556, "one-shot HSE06": -0.639}, {"member": "1 Be for Ti and 1 O vacancy", "r²SCAN+rVV10": 1.336, "r²SCAN": 1.331, "PBEsol": 1.378, "LDA": 1.407, "one-shot HSE06": 1.381}, {"member": "1 Ca for Ti and 1 O vacancy", "r²SCAN+rVV10": 0.326, "r²SCAN": 0.32, "PBEsol": 0.313, "LDA": 0.306, "one-shot HSE06": 0.3}, {"member": "1 Mg for Ti and 1 O vacancy", "r²SCAN+rVV10": 0.735, "r²SCAN": 0.729, "PBEsol": 0.745, "LDA": 0.736, "one-shot HSE06": 0.72}, {"member": "1 Sr for Ti and 1 O vacancy", "note": "Its record lists doubts.", "r²SCAN+rVV10": -0.076, "r²SCAN": -0.038, "PBEsol": 0.128, "LDA": 0.205, "one-shot HSE06": 0.063}, {"member": "1 Zn for Ti and 1 O vacancy", "r²SCAN+rVV10": 0.732, "r²SCAN": 0.743, "PBEsol": 0.759, "LDA": 0.728, "one-shot HSE06": 0.755}, {"member": "2 Al for Ti and 1 O vacancy", "r²SCAN+rVV10": 0.763, "r²SCAN": 0.756, "PBEsol": 0.801, "LDA": 0.839, "one-shot HSE06": 0.779}, {"member": "2 Dy for Ti and 1 O vacancy", "r²SCAN+rVV10": 0.653, "r²SCAN": 0.683, "PBEsol": 0.744, "LDA": 0.76, "one-shot HSE06": 0.755}, {"member": "2 Ga for Ti and 1 O vacancy", "r²SCAN+rVV10": 0.618, "r²SCAN": 0.619, "PBEsol": 0.609, "LDA": 0.584, "one-shot HSE06": 0.629}, {"member": "2 Gd for Ti and 1 O vacancy", "r²SCAN+rVV10": 0.582, "r²SCAN": 0.617, "PBEsol": 0.678, "LDA": 0.68, "one-shot HSE06": 0.691}, {"member": "2 In for Ti and 1 O vacancy", "r²SCAN+rVV10": 1.173, "r²SCAN": 1.183, "PBEsol": 1.162, "LDA": 1.14, "one-shot HSE06": 1.188}, {"member": "2 La for Ti and 1 O vacancy", "note": "Its record lists doubts.", "r²SCAN+rVV10": 0.252, "r²SCAN": 0.322, "PBEsol": 0.414, "LDA": 0.368, "one-shot HSE06": 0.456}, {"member": "2 Lu for Ti and 1 O vacancy", "r²SCAN+rVV10": 0.863, "r²SCAN": 0.881, "PBEsol": 0.932, "LDA": 0.979, "one-shot HSE06": 0.934}, {"member": "2 Nd for Ti and 1 O vacancy", "note": "Its record lists doubts. With the dopants in the second layer, the O vacancy has ended at or partly at the top face, so the values there include its own segregation.", "r²SCAN+rVV10": 0.464, "r²SCAN": 0.482, "PBEsol": 0.541, "LDA": 0.544, "one-shot HSE06": 0.549}, {"member": "2 Sc for Ti and 1 O vacancy", "r²SCAN+rVV10": 0.879, "r²SCAN": 0.883, "PBEsol": 0.853, "LDA": 0.823, "one-shot HSE06": 0.879}, {"member": "2 Sm for Ti and 1 O vacancy", "r²SCAN+rVV10": 0.508, "r²SCAN": 0.563, "PBEsol": 0.614, "LDA": 0.588, "one-shot HSE06": 0.672}, {"member": "2 Y for Ti and 1 O vacancy", "r²SCAN+rVV10": 0.642, "r²SCAN": 0.677, "PBEsol": 0.733, "LDA": 0.747, "one-shot HSE06": 0.751}, {"member": "1 Ce for Ti", "r²SCAN+rVV10": 1.085, "r²SCAN": 1.062, "PBEsol": 1.048, "LDA": 1.017, "one-shot HSE06": 0.952}, {"member": "1 Ge for Ti", "r²SCAN+rVV10": 0.471, "r²SCAN": 0.443, "PBEsol": 0.411, "LDA": 0.451, "one-shot HSE06": 0.447}, {"member": "1 Hf for Ti", "r²SCAN+rVV10": 0.486, "r²SCAN": 0.455, "PBEsol": 0.462, "LDA": 0.437, "one-shot HSE06": 0.38}, {"member": "1 Si for Ti", "r²SCAN+rVV10": 0.94, "r²SCAN": 1.075, "PBEsol": 0.875, "LDA": 0.752, "one-shot HSE06": 1.249}, {"member": "1 Zr for Ti", "r²SCAN+rVV10": 0.525, "r²SCAN": 0.505, "PBEsol": 0.481, "LDA": 0.451, "one-shot HSE06": 0.42}, {"member": "1 Ta for Ti and 1 N for O", "r²SCAN+rVV10": 0.233, "r²SCAN": 0.183, "PBEsol": 0.292, "LDA": 0.28, "one-shot HSE06": 0.173}], "agreement": {"margin": 0.03, "all methods": {"on_each_member's_sign": {"agree": 22, "disagree": 1}, "on_each_pair's_order": {"agree": 212, "disagree": 15, "too_close_to_tell": 26}}, "r²SCAN against r²SCAN+rVV10": {"on_each_member's_sign": {"agree": 23, "disagree": 0}, "on_each_pair's_order": {"agree": 237, "disagree": 0, "too_close_to_tell": 16}, "mean_difference": 0.0145, "mean_absolute_difference_as_percent_of_the_mean_size": 4.5, "mean_absolute_difference_in_changes_between_members_as_percent_of_their_mean_size": 9.3}, "PBEsol against r²SCAN+rVV10": {"on_each_member's_sign": {"agree": 22, "disagree": 1}, "on_each_pair's_order": {"agree": 229, "disagree": 4, "too_close_to_tell": 20}, "mean_difference": 0.0449, "mean_absolute_difference_as_percent_of_the_mean_size": 10.6, "mean_absolute_difference_in_changes_between_members_as_percent_of_their_mean_size": 20.1}, "LDA against r²SCAN+rVV10": {"on_each_member's_sign": {"agree": 22, "disagree": 1}, "on_each_pair's_order": {"agree": 223, "disagree": 7, "too_close_to_tell": 23}, "mean_difference": 0.0383, "mean_absolute_difference_as_percent_of_the_mean_size": 13.0, "mean_absolute_difference_in_changes_between_members_as_percent_of_their_mean_size": 25.3}, "one-shot HSE06 against r²SCAN+rVV10": {"on_each_member's_sign": {"agree": 22, "disagree": 1}, "on_each_pair's_order": {"agree": 222, "disagree": 10, "too_close_to_tell": 21}, "mean_difference": 0.0477, "mean_absolute_difference_as_percent_of_the_mean_size": 13.4, "mean_absolute_difference_in_changes_between_members_as_percent_of_their_mean_size": 26.4}}}, {"quantity": "the solution energy in the middle, against the dopants' and the host's own compounds and free HF and H2O at 0 K, in eV for each atom of the first-named dopant", "methods_and_checks": ["Single points, in VASP unless another code is named, on r²SCAN+rVV10 structures that the learned potential PET-MAD searched, at 0 K with static nuclei. One-shot HSE06 is HSE06's energy and levels on r²SCAN+rVV10's orbitals, without self-consistency. Each member is in the lowest form that was found to keep its phase and its dopants' depth, and their sites in those needn't be alike. r²SCAN+rVV10's segregation energies, against 4 estimated from annealed surfaces (Y in ZrO2 and Al2O3, Ca in MgO and Mg in Al2O3): 143% off on average (our mark is 50%), and 3 are too large in size; 4 of 4 have the right sign. This missed our marks. Their trends across dopants, and the solution energies, are unchecked. A search with twice the effort, from another seed, found a lower form, by over 0.05 eV a cell, in 3 of 35 of the dopants' depths that keep their phase. The largest gain was 1.05 eV a cell, or 70% of their mean solution energy."], "members": [{"member": "1 Al for Ti and 1 F for O", "r²SCAN+rVV10": -0.392, "r²SCAN": -0.395, "PBEsol": -0.225, "LDA": -0.289, "one-shot HSE06": -0.23}, {"member": "1 La for Ti and 1 F for O", "r²SCAN+rVV10": 0.937, "r²SCAN": 0.888, "PBEsol": 0.864, "LDA": 0.854, "one-shot HSE06": 0.915}], "agreement": {"margin": 0.03, "all methods": {"on_each_member's_sign": {"agree": 2, "disagree": 0}, "on_each_pair's_order": {"agree": 1, "disagree": 0}}, "r²SCAN against r²SCAN+rVV10": {"on_each_member's_sign": {"agree": 2, "disagree": 0}, "on_each_pair's_order": {"agree": 1, "disagree": 0}, "mean_difference": -0.026, "mean_absolute_difference_as_percent_of_the_mean_size": 3.9, "mean_absolute_difference_in_changes_between_members_as_percent_of_their_mean_size": 3.5}, "PBEsol against r²SCAN+rVV10": {"on_each_member's_sign": {"agree": 2, "disagree": 0}, "on_each_pair's_order": {"agree": 1, "disagree": 0}, "mean_difference": 0.047, "mean_absolute_difference_as_percent_of_the_mean_size": 18.1, "mean_absolute_difference_in_changes_between_members_as_percent_of_their_mean_size": 18.1}, "LDA against r²SCAN+rVV10": {"on_each_member's_sign": {"agree": 2, "disagree": 0}, "on_each_pair's_order": {"agree": 1, "disagree": 0}, "mean_difference": 0.01, "mean_absolute_difference_as_percent_of_the_mean_size": 14.0, "mean_absolute_difference_in_changes_between_members_as_percent_of_their_mean_size": 14.0}, "one-shot HSE06 against r²SCAN+rVV10": {"on_each_member's_sign": {"agree": 2, "disagree": 0}, "on_each_pair's_order": {"agree": 1, "disagree": 0}, "mean_difference": 0.07, "mean_absolute_difference_as_percent_of_the_mean_size": 13.8, "mean_absolute_difference_in_changes_between_members_as_percent_of_their_mean_size": 13.8}}}, {"quantity": "the solution energy in the top layer, against the dopants' and the host's own compounds and free HF and H2O at 0 K, in eV for each atom of the first-named dopant", "methods_and_checks": ["Single points, in VASP unless another code is named, on r²SCAN+rVV10 structures that the learned potential PET-MAD searched, at 0 K with static nuclei. One-shot HSE06 is HSE06's energy and levels on r²SCAN+rVV10's orbitals, without self-consistency. Each member is in the lowest form that was found to keep its phase and its dopants' depth, and their sites in those needn't be alike. r²SCAN+rVV10's segregation energies, against 4 estimated from annealed surfaces (Y in ZrO2 and Al2O3, Ca in MgO and Mg in Al2O3): 143% off on average (our mark is 50%), and 3 are too large in size; 4 of 4 have the right sign. This missed our marks. Their trends across dopants, and the solution energies, are unchecked. A search with twice the effort, from another seed, found a lower form, by over 0.05 eV a cell, in 3 of 35 of the dopants' depths that keep their phase. The largest gain was 1.05 eV a cell, or 70% of their mean solution energy."], "members": [{"member": "1 Al for Ti and 1 F for O", "r²SCAN+rVV10": -0.622, "r²SCAN": -0.59, "PBEsol": -0.409, "LDA": -0.525, "one-shot HSE06": -0.465}, {"member": "1 La for Ti and 1 F for O", "r²SCAN+rVV10": -0.857, "r²SCAN": -0.812, "PBEsol": -0.689, "LDA": -0.943, "one-shot HSE06": -0.758}], "agreement": {"margin": 0.03, "all methods": {"on_each_member's_sign": {"agree": 2, "disagree": 0}, "on_each_pair's_order": {"agree": 1, "disagree": 0}}, "r²SCAN against r²SCAN+rVV10": {"on_each_member's_sign": {"agree": 2, "disagree": 0}, "on_each_pair's_order": {"agree": 1, "disagree": 0}, "mean_difference": 0.0385, "mean_absolute_difference_as_percent_of_the_mean_size": 5.2, "mean_absolute_difference_in_changes_between_members_as_percent_of_their_mean_size": 5.5}, "PBEsol against r²SCAN+rVV10": {"on_each_member's_sign": {"agree": 2, "disagree": 0}, "on_each_pair's_order": {"agree": 1, "disagree": 0}, "mean_difference": 0.191, "mean_absolute_difference_as_percent_of_the_mean_size": 25.8, "mean_absolute_difference_in_changes_between_members_as_percent_of_their_mean_size": 19.1}, "LDA against r²SCAN+rVV10": {"on_each_member's_sign": {"agree": 2, "disagree": 0}, "on_each_pair's_order": {"agree": 1, "disagree": 0}, "mean_difference": 0.0055, "mean_absolute_difference_as_percent_of_the_mean_size": 12.4, "mean_absolute_difference_in_changes_between_members_as_percent_of_their_mean_size": 77.9}, "one-shot HSE06 against r²SCAN+rVV10": {"on_each_member's_sign": {"agree": 2, "disagree": 0}, "on_each_pair's_order": {"agree": 1, "disagree": 0}, "mean_difference": 0.128, "mean_absolute_difference_as_percent_of_the_mean_size": 17.3, "mean_absolute_difference_in_changes_between_members_as_percent_of_their_mean_size": 24.7}}}, {"quantity": "the solution energy in the middle, against the dopants' and the host's own compounds and free H2O at 0 K, in eV for each atom of the first-named dopant", "methods_and_checks": ["Single points, in VASP unless another code is named, on r²SCAN+rVV10 structures that the learned potential PET-MAD searched, at 0 K with static nuclei. One-shot HSE06 is HSE06's energy and levels on r²SCAN+rVV10's orbitals, without self-consistency. Each member is in the lowest form that was found to keep its phase and its dopants' depth, and their sites in those needn't be alike. r²SCAN+rVV10's segregation energies, against 4 estimated from annealed surfaces (Y in ZrO2 and Al2O3, Ca in MgO and Mg in Al2O3): 143% off on average (our mark is 50%), and 3 are too large in size; 4 of 4 have the right sign. This missed our marks. Their trends across dopants, and the solution energies, are unchecked. A search with twice the effort, from another seed, found a lower form, by over 0.05 eV a cell, in 3 of 35 of the dopants' depths that keep their phase. The largest gain was 1.05 eV a cell, or 70% of their mean solution energy."], "members": [{"member": "1 Al for Ti and 1 interstitial H", "r²SCAN+rVV10": 0.064, "r²SCAN": 0.127, "PBEsol": 0.154, "LDA": 0.009, "one-shot HSE06": 0.296}, {"member": "1 La for Ti and 1 interstitial H", "r²SCAN+rVV10": 1.427, "r²SCAN": 1.38, "PBEsol": 1.238, "LDA": 1.247, "one-shot HSE06": 1.425}, {"member": "1 Y for Ti and 1 interstitial H", "r²SCAN+rVV10": 0.583, "r²SCAN": 0.648, "PBEsol": 0.581, "LDA": 0.379, "one-shot HSE06": 0.71}], "agreement": {"margin": 0.03, "all methods": {"on_each_member's_sign": {"agree": 2, "disagree": 0, "too_close_to_tell": 1}, "on_each_pair's_order": {"agree": 3, "disagree": 0}}, "r²SCAN against r²SCAN+rVV10": {"on_each_member's_sign": {"agree": 3, "disagree": 0}, "on_each_pair's_order": {"agree": 3, "disagree": 0}, "mean_difference": 0.027, "mean_absolute_difference_as_percent_of_the_mean_size": 8.4, "mean_absolute_difference_in_changes_between_members_as_percent_of_their_mean_size": 8.2}, "PBEsol against r²SCAN+rVV10": {"on_each_member's_sign": {"agree": 3, "disagree": 0}, "on_each_pair's_order": {"agree": 3, "disagree": 0}, "mean_difference": -0.0337, "mean_absolute_difference_as_percent_of_the_mean_size": 13.5, "mean_absolute_difference_in_changes_between_members_as_percent_of_their_mean_size": 20.5}, "LDA against r²SCAN+rVV10": {"on_each_member's_sign": {"agree": 2, "disagree": 0, "too_close_to_tell": 1}, "on_each_pair's_order": {"agree": 3, "disagree": 0}, "mean_difference": -0.146, "mean_absolute_difference_as_percent_of_the_mean_size": 21.2, "mean_absolute_difference_in_changes_between_members_as_percent_of_their_mean_size": 10.9}, "one-shot HSE06 against r²SCAN+rVV10": {"on_each_member's_sign": {"agree": 3, "disagree": 0}, "on_each_pair's_order": {"agree": 3, "disagree": 0}, "mean_difference": 0.119, "mean_absolute_difference_as_percent_of_the_mean_size": 17.4, "mean_absolute_difference_in_changes_between_members_as_percent_of_their_mean_size": 17.2}}}, {"quantity": "the solution energy in the top layer, against the dopants' and the host's own compounds and free H2O at 0 K, in eV for each atom of the first-named dopant", "methods_and_checks": ["Single points, in VASP unless another code is named, on r²SCAN+rVV10 structures that the learned potential PET-MAD searched, at 0 K with static nuclei. One-shot HSE06 is HSE06's energy and levels on r²SCAN+rVV10's orbitals, without self-consistency. Each member is in the lowest form that was found to keep its phase and its dopants' depth, and their sites in those needn't be alike. r²SCAN+rVV10's segregation energies, against 4 estimated from annealed surfaces (Y in ZrO2 and Al2O3, Ca in MgO and Mg in Al2O3): 143% off on average (our mark is 50%), and 3 are too large in size; 4 of 4 have the right sign. This missed our marks. Their trends across dopants, and the solution energies, are unchecked. A search with twice the effort, from another seed, found a lower form, by over 0.05 eV a cell, in 3 of 35 of the dopants' depths that keep their phase. The largest gain was 1.05 eV a cell, or 70% of their mean solution energy."], "members": [{"member": "1 Al for Ti and 1 interstitial H", "r²SCAN+rVV10": -0.35, "r²SCAN": -0.282, "PBEsol": -0.166, "LDA": -0.339, "one-shot HSE06": -0.173}, {"member": "1 La for Ti and 1 interstitial H", "r²SCAN+rVV10": -0.128, "r²SCAN": -0.046, "PBEsol": 0.007, "LDA": -0.278, "one-shot HSE06": 0.003}, {"member": "1 Y for Ti and 1 interstitial H", "r²SCAN+rVV10": -0.175, "r²SCAN": -0.063, "PBEsol": -0.029, "LDA": -0.329, "one-shot HSE06": -0.002}], "agreement": {"margin": 0.03, "all methods": {"on_each_member's_sign": {"agree": 1, "disagree": 0, "too_close_to_tell": 2}, "on_each_pair's_order": {"agree": 1, "disagree": 0, "too_close_to_tell": 2}}, "r²SCAN against r²SCAN+rVV10": {"on_each_member's_sign": {"agree": 3, "disagree": 0}, "on_each_pair's_order": {"agree": 2, "disagree": 0, "too_close_to_tell": 1}, "mean_difference": 0.0873, "mean_absolute_difference_as_percent_of_the_mean_size": 40.1, "mean_absolute_difference_in_changes_between_members_as_percent_of_their_mean_size": 19.8}, "PBEsol against r²SCAN+rVV10": {"on_each_member's_sign": {"agree": 1, "disagree": 0, "too_close_to_tell": 2}, "on_each_pair's_order": {"agree": 3, "disagree": 0}, "mean_difference": 0.155, "mean_absolute_difference_as_percent_of_the_mean_size": 71.2, "mean_absolute_difference_in_changes_between_members_as_percent_of_their_mean_size": 22.1}, "LDA against r²SCAN+rVV10": {"on_each_member's_sign": {"agree": 3, "disagree": 0}, "on_each_pair's_order": {"agree": 2, "disagree": 0, "too_close_to_tell": 1}, "mean_difference": -0.0977, "mean_absolute_difference_as_percent_of_the_mean_size": 48.2, "mean_absolute_difference_in_changes_between_members_as_percent_of_their_mean_size": 74.3}, "one-shot HSE06 against r²SCAN+rVV10": {"on_each_member's_sign": {"agree": 1, "disagree": 0, "too_close_to_tell": 2}, "on_each_pair's_order": {"agree": 2, "disagree": 0, "too_close_to_tell": 1}, "mean_difference": 0.16, "mean_absolute_difference_as_percent_of_the_mean_size": 73.7, "mean_absolute_difference_in_changes_between_members_as_percent_of_their_mean_size": 20.7}}}]}